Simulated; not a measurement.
{"formula": "Sc5Sn3", "space_group": "P6_3/mcm", "property": "relaxed structure and ground state", "method": {"name": "LDA", "program": "dft", "in_general": "The crystal is relaxed with density functional theory in a plane-wave PAW code, using LDA, the local density approximation, with spin. DFT starts from a learned potential's guess (PET-MAD or PET-OMat) where that lies near the starting structure, and from the starting structure too where the guess goes far. A few collinear magnetic orders are tried wherever a moment survives, and the relaxation keeps the starting symmetry unless such an order lowers it. All this is at 0 K, for perfectly ordered crystals, without zero-point energy, spin–orbit coupling, a Hubbard U or long-range dispersion forces.", "caveats": ["Its PAW files were made for PBE, and in tests two programs' LDA formation energies typically differed by 0.01 eV per atom, and by 0.02 in oxides."]}, "structure": {"cell": {"a": 8.26, "c": 5.938}, "sites": [["Sc", "4d", "1/3", "2/3", 0], ["Sc", "6g", 0.2363, 0, 0.25], ["Sn", "6g", 0.6053, 0, 0.25]], "relaxed_in": "LDA", "starting_structure": "a measured one from the Crystallography Open Database", "before_relaxation": {"space_group": "P6_3/mcm", "cell": {"a": 8.35, "c": 6.055}, "sites": [["Sc", "4d", "1/3", "2/3", 0], ["Sc", "6g", 0.2376, 0, 0.25], ["Sn", "6g", 0.6049, 0, 0.25]]}}, "values": {"volume_Å3_per_atom": 21.93, "density_g_per_cm3": 5.5, "formation_energy_eV_per_atom": -0.767, "band_gap_eV": 0.0, "magnetic_order": "none"}, "measured": ["Measured at an unlisted temperature: a = 8.350 Å and c = 6.055 Å (Derkach et al., Zeitschrift für Kristallographie - New Crystal Structures 212, 290, 1997; COD 8104090). The relaxed volume is 4.0% smaller. In the measured cell, the relaxed fractional coordinates put every atom within 0.02 Å of its measured place."], "notes_on_the_results": {"notes": ["Relaxed Sc₅Sn₃: space group P6_3/mcm, 16 atoms in the primitive cell, 21.93 Å³ per atom, 5.50 g/cm³", "Neighbours: Sc1 has 6 Sn at 2.94 Å and 8 Sc (2 at 2.97 and 6 at 3.55 Å). Sc2 has 5 Sn (2 at 2.84, 1 at 3.05 and 2 at 3.24 Å) and 10 Sc (2 at 3.38 and 8 at 3.55 Å). Sn has 9 Sc at 2.84 to 3.24 Å and 2 Sn at 3.44 Å.", "Formation energy: −0.767 eV per atom, from hcp Sc (space group P6_3/mmc) and white Sn (space group I4_1/amd; LDA puts this form 18 meV per atom lower than grey Sn).", "Magnetism: no moments. No lower state came from starting with parallel spins.", "Band gap (LDA): none, so it is a metal. The density of states at the Fermi level, averaged over about 0.1 eV, is 0.65 per eV per atom."]}, "run_times": {"this_calculation": ["LDA single point, 5 runs (16 atoms): from 11 s (150 k-points, light settings) to 23 s (324 k-points) on 4 vCPUs (Intel Xeon), summing to 86 s.", "LDA relaxation (16 atoms, 150 k-points, 5 steps): 7 s on 16 vCPUs (AMD EPYC).", "LDA single point with band energies (16 atoms, 175 k-points, bands at 78 k-points): 10 s on 16 vCPUs (AMD EPYC).", "Together these used 10 vCPU-minutes."]}}